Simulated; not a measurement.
{"formula": "BaH2SiP4O14", "space_group": "P-1", "property": "band gap", "method": {"name": "HSE06, without phonons or spin–orbit coupling, but for the values that name the coupling", "program": "dft"}, "values": {"band_gap_eV": 7.86, "gap_type": "direct", "valence_top_at": "Γ", "conduction_bottom_at": "Γ", "least_direct_gap_eV": 7.86, "band_gap_with_spin_orbit_eV": 7.86}, "structure": {"cell": {"a": 4.614, "b": 6.613, "c": 9.024, "alpha": 75.14, "beta": 85.55, "gamma": 75.82}, "sites": [["Ba", "1a", 0, 0, 0], ["H", "2i", 0.4582, 0.4583, 0.1693], ["Si", "1b", 0, 0, 0.5], ["P", "2i", 0.0954, 0.5614, 0.7376], ["P", "2i", 0.4138, 0.1687, 0.6651], ["O", "2i", 0.0736, 0.2285, 0.3642], ["O", "2i", 0.1137, 0.5613, 0.1658], ["O", "2i", 0.1491, 0.0743, 0.6483], ["O", "2i", 0.2884, 0.4258, 0.6267], ["O", "2i", 0.3206, 0.6118, 0.8349], ["O", "2i", 0.3542, 0.8524, 0.4616], ["O", "2i", 0.4871, 0.9093, 0.172]], "relaxed_in": "r²SCAN", "starting_structure": "a measured one from the Crystallography Open Database"}, "ground_state": {"method": "r²SCAN", "program": "dft", "energy_above_hull_meV_per_atom": 0, "band_gap_eV": 6.67, "magnetic_order": "none"}, "notes_on_the_results": {"notes": ["Spin–orbit coupling doesn't change the gap in r²SCAN on this structure, and so is taken not to change HSE06's."], "on_the_method": {"known_error": "In our tests on 19 crystals other than halides to which it gave over 6 eV, HSE06 missed the measured gap, mostly an edge of absorption, by 0.65 eV on average, and was usually too narrow."}}, "run_times": {"this_property": ["HSE06 single point with band energies (22 atoms, 24 k-points, bands at 5 k-points): 26 s on 16 vCPUs (AMD EPYC).", "r²SCAN+SOC single point with band energies (22 atoms, 40 k-points, with a search for the band edges over many further k-points): 19 s on 16 vCPUs (AMD EPYC).", "Together these used 12 vCPU-minutes.", "Of these, the runs added for a study of the band edges with spin–orbit coupling (methods run: r²SCAN+SOC) used 5.1 vCPU-minutes.", "A calculation may also rest on runs that weren't added for it."]}}